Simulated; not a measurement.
{"formula": "ZrTiO4", "space_group": "I4_1md", "property": "orbital make-up of the electronic states", "method": {"name": "r²SCAN, with Löwdin's projections of the states", "program": "our DFT code", "known_error": "In our tests on 61 crystals, our DFT code and VASP agreed within 0.05 eV on a centre and 1 point on a share nine times in ten, but another choice of orbitals often changes a share by 10 to 60% of itself, and typically moves a centre by 0.1 eV, or by 0.3 for an early metal's d and 0.7 for a metal's p."}, "notes": ["Our DFT code projects the states on free atoms' orbitals, made orthogonal by Löwdin's method, and our own script averages over energy, so counts and shares are approximate.", "A shell's centre is the mean energy of the middle 80% of its filled states, over all its element's atoms, and its marks are the means around their 10% and 90% points. Its count includes its share of the bonds, so a formally empty shell has one too.", "What a shell has below the lowest energy that is counted, as in the 2s bands of N, O and F, is left out, so its count can be short.", "Energies are from the valence-band top, and states are counted down to −12 eV. A shell may have gaps between its marks, so its centre is a mean and needn't be a level. Weight in a distant band can pull a mark far out, and the centre too.", "The shares of the highest filled and the lowest empty state are means over any states that are degenerate with them. Those within 0.3 eV can differ, since a flatter band nearby can outweigh that state.", "The rest of the states lies in shells that aren't named, such as most elements' outer s, or in no orbital, as between the atoms. Most metals' empty p shells aren't projected on, so their neighbours' counts and shares take in part of that weight.", "The remaining notes are on the crystal's structure and ground state.", "The gap in r²SCAN is typically 20 to 30% too narrow, by our tests."], "structure": {"cell": {"a": 6.696, "c": 6.219}, "sites": [["Zr", "4a", 0, 0, 0], ["Ti", "4a", 0, 0, 0.4996], ["O", "8b", 0, 0.1915, 0.2669], ["O", "8b", 0, 0.1964, 0.7361]], "relaxed_in": "r²SCAN", "starting_structure": "a calculated one from the Alexandria database"}, "values": {"filled_shells": {"Zr 4d": {"electrons_per_atom": 1.7, "centre_eV": -3.52, "lower_mark_eV": -4.7, "upper_mark_eV": -1.6}, "Ti 3d": {"electrons_per_atom": 1.9, "centre_eV": -3.38, "lower_mark_eV": -4.5, "upper_mark_eV": -1.5}, "O 2p": {"electrons_per_atom": 4.9, "centre_eV": -2.5, "lower_mark_eV": -4.4, "upper_mark_eV": -0.9}}, "shares_within_0.3_eV_of_the_valence_band_top_percent": {"O 2p": 97, "Ti 3d": 2, "the rest": 1}, "shares_within_0.3_eV_of_the_conduction_band_bottom_percent": {"Ti 3d": 83, "Zr 4d": 8, "O 2p": 7, "the rest": 1}, "shares_of_the_highest_filled_state_percent": {"O 2p": 97, "Ti 3d": 2}, "shares_of_the_lowest_empty_state_percent": {"Ti 3d": 79, "Zr 4d": 15, "O 2p": 5, "the rest": 1}}, "ground_state": {"method": "r²SCAN", "program": "our DFT code", "energy_above_hull_meV_per_atom": 63, "magnetic_order": "none"}, "notes_on_the_results": {"notes": ["The remaining notes are on the crystal's structure and ground state.", "Another structure of this formula, one from Alexandria in space group P2/c, lies 59 meV per atom below the crystal."]}, "run_times": {"this_property": ["Our DFT code, r²SCAN single point with density of states (12 atoms, 6×6×6 k-mesh, 12×12×12 k-mesh for the density of states): 18 s on 16 vCPUs (AMD EPYC)."]}}